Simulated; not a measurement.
{"formula": "Sr2InTeS5", "space_group": "Cmc2_1", "property": "plasma frequency and Fermi velocity", "method": {"name": "r²SCAN+rVV10", "program": "The DFT code and BoltzTraP2 26.3.1", "known_error": "In our tests on 28 metals, its plasma frequencies missed the measured ones by 13% in the median and were mostly too high, most of all in the magnets Fe and FeSn, at 1.7 and 2.6 times the measured."}, "notes": ["BoltzTraP2 interpolated the bands from 273 irreducible k-points. The sums over the Fermi surface are at 300 K, without spin–orbit coupling. The plasma frequency is Drude's, unscreened. All electrons are taken to have one mean free path λ, which isn't calculated. Correlations that make electrons heavier are left out."], "caution": "Some of these results are doubtful; see the notes after them.", "values": {"plasma_frequency_eV": 2.07, "rms_fermi_velocity_1e5_m_per_s": 8.92, "resistivity_times_mean_free_path_1e-16_ohm_m2": 102, "lowest_plasma_frequency_eV": 0.07, "highest_plasma_frequency_eV": 3.58, "resistivity_times_mean_free_path_along_best_axis_1e-16_ohm_m2": 34.2, "resistivity_times_mean_free_path_along_worst_axis_1e-16_ohm_m2": null}, "structure": {"cell": {"a": 4.253, "b": 17.286, "c": 12.256}, "sites": [["Sr", "4a", 0, 0.1048, 0], ["Sr", "4a", 0, 0.1351, 0.3748], ["In", "4a", 0, 0.4385, 0.2505], ["Te", "4a", 0, 0.2206, 0.6518], ["S", "4a", 0, 0.0449, 0.6414], ["S", "4a", 0, 0.2813, 0.0424], ["S", "4a", 0, 0.3146, 0.3525], ["S", "4a", 0, 0.3593, 0.6847], ["S", "4a", 0, 0.4839, 0.9172]], "relaxed_in": "r²SCAN+rVV10", "starting_structure": "a calculated one from the Alexandria database"}, "ground_state": {"method": "r²SCAN+rVV10", "program": "dft", "energy_above_hull_meV_per_atom": 81, "magnetic_order": "none"}, "notes_on_the_results": {"notes": ["The plasma frequency is 3.58 eV along a, 0.08 along b and 0.07 along c, with a root mean square of 2.07. On their own k-mesh, these sums have 0.051 states per eV and atom at the Fermi level.", "The resistivity times λ is 34.2 × 10⁻¹⁶ Ω m² along a, 64000 along b and 77000 along c, with a harmonic mean of 102. A product of over 999 isn't given as a value, since it is only rough, and the k-mesh's noise can make it far too low.", "A plasma frequency under 0.2 eV may be mostly the k-mesh's noise.", "Its free electrons move almost only along one direction. Such a metal often opens a gap by a Peierls distortion, which needs a larger cell or less symmetry than the relaxation allows."]}, "run_times": {"this_property": ["r²SCAN+rVV10 single point with band energies, 5 runs (18 atoms, 120 k-points): from 28 s (bands at 48 k-points) to 62 s (bands at 320 k-points) on 16 vCPUs, summing to 3.7 min.", "BoltzTraP2, band interpolation and Boltzmann transport, 3 runs (18 atoms, 2 bands): from 3 s (48 irreducible k-points) to 4 s (102 irreducible k-points) on 4 vCPUs (AMD EPYC), summing to 10 s.", "Together these used 60 vCPU-minutes."]}}